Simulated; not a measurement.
{"formula": "La6In5Bi", "space_group": "Immm", "property": "electric field gradients and quadrupole couplings", "method": {"name": "r²SCAN", "program": "dft", "known_error": "In our tests on 74 crystals, 83 quadrupole couplings of various elements lay typically 10% from the measured ones, and within 25% four times in five, though small ones can be far off."}, "notes": ["The gradients are for atoms at rest. Vzz is the tensor's principal value of largest size. A coupling is the size of eQVzz/h, for the isotope's tabulated quadrupole moment Q (Stone, IAEA, INDC(NDS)-0833, 2021, and for Bi arXiv:2503.19488). A site's number counts its element's sites in the structure's order. The gradients are calculated with harder PAW data than usual, which can change the gradients at elements other than Bi by about a tenth.", "Spin–orbit coupling is left out, which can move the gradients at and beside In and Bi. In our tests it moved some heavy elements' by next to nothing, and Bi's in Bi₂Se₃ by over half."], "structure": {"cell": {"a": 5.24, "b": 8.993, "c": 15.772}, "sites": [["La", "4g", 0, 0.2498, 0], ["La", "8l", 0, 0.2488, 0.3348], ["In", "2b", 0, 0.5, 0.5], ["In", "4i", 0, 0, 0.167], ["In", "4j", 0.5, 0, 0.3225], ["Bi", "2c", 0.5, 0.5, 0]], "relaxed_in": "r²SCAN", "starting_structure": "a calculated one from the Alexandria database"}, "values": {"sites": {"La1": {"Vzz_1e21_V_per_m2": -4.8, "asymmetry": 0.03, "isotope": "139La", "quadrupole_coupling_size_MHz": 23.9, "highest_NQR_line_MHz": 5.13}, "La2": {"Vzz_1e21_V_per_m2": -4.7, "asymmetry": 0.21, "isotope": "139La", "quadrupole_coupling_size_MHz": 23.4, "highest_NQR_line_MHz": 5.0}, "In1": {"Vzz_1e21_V_per_m2": -16.3, "asymmetry": 0.07, "isotope": "115In", "quadrupole_coupling_size_MHz": 304, "highest_NQR_line_MHz": 50.6}, "In2": {"Vzz_1e21_V_per_m2": -9.69, "asymmetry": 0.0, "isotope": "115In", "quadrupole_coupling_size_MHz": 181, "highest_NQR_line_MHz": 30.2}, "In3": {"Vzz_1e21_V_per_m2": -14.2, "asymmetry": 0.09, "isotope": "115In", "quadrupole_coupling_size_MHz": 265, "highest_NQR_line_MHz": 44.1}, "Bi": {"Vzz_1e21_V_per_m2": -25.2, "asymmetry": 0.16, "Vzz_axis": "along b", "isotope": "209Bi", "quadrupole_coupling_size_MHz": 257, "highest_NQR_line_MHz": 42.8}}}, "ground_state": {"method": "r²SCAN", "program": "dft", "energy_above_hull_meV_per_atom": 81, "magnetic_order": "none"}, "notes_on_the_results": {"notes": ["By Löwdin's projections, Bi's p orbital along the axis of Vzz holds 1.22 electrons, and the two across it 1.15 each on average. These counts move charge from anions to cations, so they compare only between sites with like neighbours, and to about 0.03 electron. In our tests an imbalance of under 0.2 electron followed the gradient poorly.", "At La1, La2, In1, In2 and In3, a coarser mesh of k-points may change the gradient by up to a quarter, or by 0.04 × 10²¹ V/m² where it is small."]}, "run_times": {"this_property": ["r²SCAN single point with electric field gradients, 2 runs (12 atoms, 800 eV cutoff): 37 s (240 k-points) and 52 s (480 k-points) on 16 vCPUs (AMD EPYC).", "r²SCAN single point (12 atoms, 240 k-points): 17 s on 16 vCPUs (AMD EPYC).", "Together these used 28 vCPU-minutes."]}}